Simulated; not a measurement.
{"material": "P6₃/mcm Y₅Si₃(10-10) on Cmcm BaPd(010)", "family": "joints between two conductors", "design": {"substrate": "BaPd", "film": "Y5Si3", "fit": 1}, "method": "One abrupt interface between two stoichiometric slabs in vacuum, at 0 K, with the film strained to the substrate. Indices are on the axes of each space group's standard setting. Each crystal was relaxed beforehand in r²SCAN+rVV10 in VASP. The learned potential PET-MAD ranked its faces and endings, and with D3 chose the arrangement, and but for magnetic metals and some other magnets set the film's thinning and inner displacements and each slab's far face, which DFT holds as they are. r²SCAN+rVV10 in our DFT code (PAW, 480 eV, dipole correction) relaxed up to 6 Å on each side of the interface, and the same atoms of each slab alone, for up to three pairs of endings. The values are those of the pair with the highest work of separation less the cost of its two cuts, which is the potential's less what the bare slabs gain in DFT.", "check_against_measurements": {"summary": "The works were compared with published values for 30 pairs. The 6 pairs of solid elements, whose values rest on estimated surface energies, were 0.27 J/m² off (root mean square), but the 24 of a metal on a carbide, nitride or boride, mostly measured as liquid drops and then raised by 28% (the median by which the solid metals' calculated surface energies exceed their liquids' measured surface tensions), were 1.3 J/m² too high on average, and their differences hardly beat predicting none (1.15 against 1.26 J/m²). The work functions of 41 faces, nearly all of elements, were 0.31 eV off, and 0.11 eV too low on average. Works between other compounds, and the distance, are unchecked. About a fifth of the library was added after this comparison: most of its magnets, ordered alloys and semimetals, every crystal of over 24 atoms, and those with Pr, Nd or a noble gas.", "properties": {"work of separation": {"bar": "missed, with an error in a change of 1.18 J/m², against a bar of 0.45 and 1.44 for predicting no change", "least_change_taken_as_resolved": "1.45 J/m²"}, "contact potential": {"bar": "missed, with an error in a change of 0.41 eV, against a bar of 0.30 and 0.82 for predicting no change", "least_change_taken_as_resolved": "0.45 eV"}}}, "warnings": ["Nothing tests how far the two crystals would react in time, or whether this interface could be grown. Other faces, endings or oxygen contents can give very different values."], "caution": "Some of these results are doubtful; see the notes after them.", "substrate": {"formula": "BaPd", "space_group": "Cmcm", "lattice_lengths_A": [4.395, 11.812, 4.611], "face": "(010)", "cells_in_the_ending": 1, "outer_planes_before_relaxing": "Ba, Pd at 0.8 Å, Pd at 2.5 Å", "on_the_relaxed_bare_face": "each element's outermost atom lies at a depth of 0.0 Å for Ba and 1.0 Å for Pd", "bare_work_function_eV": 2.18}, "film": {"formula": "Y5Si3", "space_group": "P6_3/mcm", "lattice_lengths_A": [8.437, 8.437, 6.378], "face": "(10-10)", "cells_in_the_ending": 1, "outer_planes_before_relaxing": "Y₂, Y₂ at 0.7 Å, Si₂ at 1.1 Å, Si₂ at 2.6 Å", "on_the_relaxed_bare_face": "each element's outermost atom lies at a depth of 0.0 Å for Y and 0.7 Å for Si", "note": "The lattice lengths are the unstrained crystal's, and the bare levels the strained film's.", "bare_work_function_eV": 3.03}, "fit": "3 cells of Y₅Si₃(10-10) on 8 of BaPd(010), with [1-210] along [100], in 162.1 Å² and 160 atoms; the film is strained by +4.2% and −3.6% in the plane and −0.2% along its normal", "values": {"work_of_separation_J_per_m2": 1.28, "shortest_distance_across_A": 2.83, "contact_potential_eV": 0.85}, "standard_errors": {}, "definitions": {"work_of_separation_J_per_m2": "The energy to part the interface into two relaxed slabs, with the film still strained.", "shortest_distance_across_A": "The shortest distance between an atom of the substrate and one of the film.", "contact_potential_eV": "The film's work function less the substrate's, on the bare faces that join."}, "search": ["the learned potential PET-MAD, with D3's dispersion, relaxed 30 placings of 3 pairs of endings, and has a work of separation of 1.39 J/m² for this one", "BaPd ends, before relaxing and in one cell of its face, in Ba, Pd at 0.8 Å, Pd at 2.5 Å", "Y₅Si₃ ends, before relaxing and in one cell of its face, in Y₂, Y₂ at 0.7 Å, Si₂ at 1.1 Å, Si₂ at 2.6 Å"], "other_endings": ["in the same DFT with Y₅Si₃ ending in Y₂Si₂, Y₂ at 1.8 Å, Y₂ at 2.4 Å, Si₂ at 2.9 Å, which ranks 0.14 J/m² behind: contact potential +0.77 eV and work of separation 1.14 J/m², with a bare work function of 2.95 eV for Y₅Si₃ and Si–Pd nearest across (its joined cell's furthest atom, of Pd, moved 1.06 Å; less sure, for the start of a reaction or of mixing)", "in the same DFT with Y₅Si₃ ending in Si₂, Y₂ at 0.4 Å, Y₂ at 1.1 Å, Y₂Si₂ at 2.9 Å, which ranks 0.26 J/m² behind: contact potential +2.18 eV and work of separation 1.02 J/m², with a bare work function of 4.36 eV for Y₅Si₃ and Si–Pd nearest across (its joined cell's furthest atom, of Pd, moved 1.93 Å; less sure, for a rearranged joined cell and the start of a reaction or of mixing)"], "bonding": "shortest distance across 2.83 Å (Y–Pd, the film's atom first); contacts within 1.17 times their covalent radii and 0.7 Å of both atoms' shortest: Y–Pd 11.1 per nm² at 2.83–3.69 Å, Y–Ba 3.7 per nm² at 3.28–3.60 Å, Si–Ba 3.7 per nm² at 3.47–3.50 Å", "structure": {"cell_A": [[8.789, 0.0, 0.0], [0.0, 18.444, 0.0], [0.0, 0.0, 38.4]], "symbols": "Ba Pd Pd Ba Ba Pd Pd Ba Ba Pd Pd Ba Ba Pd Pd Ba Ba Pd Pd Ba Ba Pd Pd Ba Ba Pd Pd Ba Ba Pd Pd Ba Ba Pd Pd Ba Ba Pd Pd Ba Ba Pd Pd Ba Ba Pd Pd Ba Ba Pd Pd Ba Ba Pd Pd Ba Ba Pd Pd Ba Ba Pd Pd Ba Y Y Si Si Y Y Y Y Si Si Si Si Y Y Y Y Y Y Si Si Y Y Y Y Si Si Si Si Y Y Y Y Y Y Si Si Y Y Y Y Si Si Si Si Y Y Y Y Y Y Si Si Y Y Y Y Si Si Si Si Y Y Y Y Y Y Si Si Y Y Y Y Si Si Si Si Y Y Y Y Y Y Si Si Y Y Y Y Si Si Si Si Y Y Y Y", "substrate_atoms": 64, "positions_from_the_learned_potential_A": [[2.2, 1.16, 7.08], [8.79, 3.47, 8.06], [0.0, 1.16, 9.56], [2.19, 3.46, 10.4], [8.78, 1.07, 13.22], [2.32, 3.47, 13.93], [2.05, 1.3, 15.84], [4.89, 3.48, 15.78], [2.2, 5.77, 7.08], [8.79, 8.08, 8.06], [0.0, 5.77, 9.56], [2.19, 8.07, 10.4], [8.73, 5.84, 13.22], [2.19, 8.06, 13.9], [1.96, 5.65, 15.78], [4.36, 7.29, 16.17], [2.2, 10.38, 7.08], [8.79, 12.69, 8.06], [0.0, 10.38, 9.56], [2.19, 12.68, 10.4], [0.08, 10.34, 12.82], [2.08, 12.69, 13.94], [2.37, 10.54, 15.84], [4.49, 12.64, 16.24], [2.2, 14.99, 7.08], [8.79, 17.3, 8.06], [0.0, 14.99, 9.56], [2.19, 17.29, 10.4], [0.12, 15.02, 12.81], [2.21, 17.29, 13.91], [2.45, 14.85, 15.79], [4.38, 18.02, 16.19], [6.59, 1.16, 7.08], [4.39, 3.47, 8.06], [4.4, 1.16, 9.56], [6.59, 3.46, 10.4], [4.32, 1.12, 12.83], [6.58, 3.44, 13.44], [7.4, 0.59, 16.84], [8.73, 3.42, 16.24], [6.59, 5.77, 7.08], [4.39, 8.08, 8.06], [4.4, 5.77, 9.56], [6.59, 8.07, 10.4], [4.29, 5.8, 12.8], [6.58, 8.12, 13.97], [7.4, 6.23, 16.85], [0.06, 8.8, 16.19], [6.59, 10.38, 7.08], [4.39, 12.69, 8.06], [4.4, 10.38, 9.56], [6.59, 12.68, 10.4], [4.41, 10.3, 13.21], [6.61, 12.68, 13.43], [5.83, 9.8, 16.84], [8.3, 12.68, 15.78], [6.59, 14.99, 7.08], [4.39, 17.3, 8.06], [4.4, 14.99, 9.56], [6.59, 17.29, 10.4], [4.46, 15.06, 13.22], [6.62, 17.3, 13.96], [5.82, 15.45, 16.84], [0.06, 16.49, 16.18], [4.91, 6.47, 31.32], [8.31, 9.55, 31.32], [7.73, 6.46, 31.09], [5.49, 9.54, 31.1], [1.11, 6.47, 29.42], [3.32, 9.54, 29.41], [6.61, 8.0, 28.76], [6.61, 4.93, 28.76], [0.54, 9.54, 28.56], [3.89, 6.47, 28.57], [8.33, 6.47, 26.8], [4.9, 9.54, 26.8], [2.22, 8.01, 26.39], [2.22, 4.93, 26.4], [7.69, 9.54, 25.77], [5.53, 6.47, 25.77], [8.77, 6.47, 23.98], [4.45, 9.55, 23.98], [3.22, 6.47, 23.98], [1.21, 9.56, 23.98], [5.52, 6.49, 22.19], [7.7, 9.53, 22.19], [2.22, 8.01, 21.51], [2.23, 4.94, 21.57], [4.93, 9.55, 21.16], [8.29, 6.47, 21.16], [3.88, 6.47, 19.5], [0.56, 9.55, 19.51], [6.61, 8.01, 19.12], [6.48, 4.96, 19.18], [3.34, 9.73, 18.52], [1.09, 6.3, 18.51], [4.91, 12.62, 31.32], [8.31, 15.69, 31.32], [7.73, 12.61, 31.09], [5.49, 15.69, 31.1], [1.11, 12.62, 29.42], [3.32, 15.69, 29.41], [6.61, 14.15, 28.76], [6.61, 11.08, 28.76], [0.54, 15.69, 28.56], [3.89, 12.62, 28.57], [8.33, 12.62, 26.8], [4.9, 15.69, 26.8], [2.22, 14.15, 26.39], [2.22, 11.08, 26.4], [7.69, 15.69, 25.77], [5.53, 12.62, 25.77], [8.77, 12.62, 23.98], [4.45, 15.69, 23.98], [3.22, 12.61, 23.98], [1.21, 15.7, 23.98], [5.54, 12.62, 22.19], [7.7, 15.71, 22.19], [2.21, 14.16, 21.58], [2.21, 11.08, 21.59], [4.93, 15.69, 21.16], [8.36, 12.62, 21.14], [3.95, 12.62, 19.58], [0.56, 15.69, 19.5], [6.74, 14.17, 19.18], [6.74, 11.07, 19.18], [3.34, 15.53, 18.52], [1.3, 12.6, 18.56], [4.91, 0.32, 31.32], [8.31, 3.4, 31.32], [7.73, 0.32, 31.09], [5.49, 3.39, 31.1], [1.11, 0.32, 29.42], [3.32, 3.39, 29.41], [6.61, 1.86, 28.76], [6.61, 17.23, 28.76], [0.54, 3.39, 28.56], [3.89, 0.32, 28.57], [8.33, 0.32, 26.8], [4.9, 3.4, 26.8], [2.22, 1.86, 26.39], [2.22, 17.23, 26.4], [7.69, 3.39, 25.77], [5.53, 0.32, 25.77], [8.77, 0.32, 23.98], [4.45, 3.4, 23.98], [3.22, 0.32, 23.98], [1.21, 3.41, 23.98], [5.52, 0.31, 22.19], [7.67, 3.4, 22.19], [2.22, 1.85, 21.59], [2.22, 17.23, 21.51], [4.87, 3.4, 21.14], [8.29, 0.33, 21.16], [3.88, 0.33, 19.52], [0.48, 3.4, 19.59], [6.49, 1.85, 19.18], [6.62, 17.23, 19.12], [3.13, 3.37, 18.57], [1.09, 0.51, 18.52]], "relaxed_positions_A": [[2.2, 1.16, 7.08], [8.79, 3.47, 8.06], [0.0, 1.16, 9.56], [2.19, 3.46, 10.4], [8.77, 1.09, 13.21], [2.3, 3.47, 13.95], [2.02, 1.27, 15.82], [4.82, 3.48, 15.82], [2.2, 5.77, 7.08], [8.79, 8.08, 8.06], [0.0, 5.77, 9.56], [2.19, 8.07, 10.4], [8.75, 5.82, 13.21], [2.19, 8.06, 13.91], [1.95, 5.67, 15.79], [4.38, 7.3, 16.18], [2.2, 10.38, 7.08], [8.79, 12.69, 8.06], [0.0, 10.38, 9.56], [2.19, 12.68, 10.4], [0.05, 10.34, 12.85], [2.11, 12.69, 13.96], [2.4, 10.51, 15.83], [4.54, 12.64, 16.24], [2.2, 14.99, 7.08], [8.79, 17.3, 8.06], [0.0, 14.99, 9.56], [2.19, 17.29, 10.4], [0.06, 15.02, 12.83], [2.21, 17.29, 13.91], [2.47, 14.88, 15.8], [4.39, 18.02, 16.2], [6.59, 1.16, 7.08], [4.39, 3.47, 8.06], [4.4, 1.16, 9.56], [6.59, 3.46, 10.4], [4.35, 1.12, 12.85], [6.58, 3.45, 13.48], [7.39, 0.58, 16.9], [8.67, 3.42, 16.24], [6.59, 5.77, 7.08], [4.39, 8.08, 8.06], [4.4, 5.77, 9.56], [6.59, 8.07, 10.4], [4.34, 5.8, 12.83], [6.59, 8.09, 13.89], [7.39, 6.25, 16.89], [0.03, 8.79, 16.2], [6.59, 10.38, 7.08], [4.39, 12.69, 8.06], [4.4, 10.38, 9.56], [6.59, 12.68, 10.4], [4.41, 10.31, 13.21], [6.61, 12.68, 13.48], [5.83, 9.8, 16.89], [8.38, 12.7, 15.82], [6.59, 14.99, 7.08], [4.39, 17.3, 8.06], [4.4, 14.99, 9.56], [6.59, 17.29, 10.4], [4.44, 15.05, 13.21], [6.61, 17.29, 13.88], [5.82, 15.47, 16.89], [0.04, 16.52, 16.18], [4.91, 6.47, 31.41], [8.3, 9.55, 31.41], [7.73, 6.47, 31.19], [5.49, 9.54, 31.19], [1.11, 6.47, 29.51], [3.32, 9.54, 29.51], [6.61, 8.01, 28.86], [6.61, 4.93, 28.85], [0.54, 9.54, 28.65], [3.89, 6.47, 28.66], [8.33, 6.47, 26.89], [4.89, 9.55, 26.89], [2.22, 8.01, 26.48], [2.21, 4.94, 26.49], [7.68, 9.54, 25.86], [5.53, 6.47, 25.86], [8.77, 6.47, 24.07], [4.45, 9.55, 24.07], [3.22, 6.47, 24.07], [1.21, 9.56, 24.07], [5.53, 6.49, 22.27], [7.69, 9.53, 22.27], [2.22, 8.01, 21.61], [2.22, 4.94, 21.66], [4.92, 9.55, 21.23], [8.3, 6.47, 21.23], [3.88, 6.47, 19.55], [0.55, 9.55, 19.56], [6.6, 8.01, 19.2], [6.51, 4.95, 19.26], [3.34, 9.73, 18.59], [1.1, 6.32, 18.58], [4.91, 12.62, 31.41], [8.3, 15.7, 31.41], [7.73, 12.61, 31.19], [5.49, 15.69, 31.19], [1.11, 12.62, 29.51], [3.32, 15.69, 29.51], [6.61, 14.16, 28.86], [6.61, 11.08, 28.85], [0.54, 15.69, 28.65], [3.89, 12.62, 28.66], [8.33, 12.62, 26.89], [4.89, 15.69, 26.89], [2.22, 14.16, 26.48], [2.21, 11.08, 26.49], [7.68, 15.69, 25.86], [5.53, 12.62, 25.86], [8.77, 12.62, 24.07], [4.45, 15.7, 24.07], [3.22, 12.62, 24.07], [1.21, 15.71, 24.07], [5.56, 12.62, 22.28], [7.69, 15.71, 22.27], [2.21, 14.16, 21.67], [2.21, 11.08, 21.66], [4.92, 15.69, 21.23], [8.37, 12.63, 21.23], [3.94, 12.63, 19.66], [0.55, 15.68, 19.55], [6.71, 14.17, 19.25], [6.72, 11.08, 19.26], [3.33, 15.54, 18.58], [1.29, 12.61, 18.63], [4.91, 0.32, 31.41], [8.3, 3.4, 31.41], [7.73, 0.32, 31.19], [5.49, 3.4, 31.19], [1.11, 0.32, 29.51], [3.32, 3.4, 29.51], [6.61, 1.86, 28.86], [6.61, 17.23, 28.85], [0.54, 3.4, 28.65], [3.89, 0.33, 28.66], [8.33, 0.33, 26.89], [4.89, 3.4, 26.89], [2.22, 1.86, 26.48], [2.21, 17.23, 26.49], [7.68, 3.39, 25.86], [5.53, 0.33, 25.86], [8.77, 0.32, 24.07], [4.45, 3.4, 24.07], [3.22, 0.32, 24.07], [1.21, 3.41, 24.07], [5.53, 0.31, 22.28], [7.66, 3.4, 22.28], [2.22, 1.86, 21.67], [2.21, 17.23, 21.6], [4.85, 3.4, 21.23], [8.3, 0.33, 21.23], [3.88, 0.33, 19.56], [0.49, 3.4, 19.66], [6.5, 1.86, 19.26], [6.62, 17.23, 19.2], [3.14, 3.39, 18.63], [1.1, 0.51, 18.58]], "largest_force_eV_per_A": 0.016}, "notes_on_the_results": {"warnings": ["The joined cell has rearranged, moving an atom of Pd in BaPd by 1.7 Å, and another search could end elsewhere."]}, "run_times": ["structure search with the learned potential PET-MAD and D3 (160 atoms): 323 s on 16 vCPUs (AMD EPYC).", "r²SCAN+rVV10 relaxation of a slab in our DFT code, 6 runs (96 to 160 atoms): 101 to 1,045 s each on 16 vCPUs (Intel Xeon).", "r²SCAN+rVV10 single point of a slab in our DFT code, 5 runs (96 to 160 atoms): 65 to 732 s each on 16 vCPUs (Intel Xeon).", "r²SCAN+rVV10 relaxation of a slab in our DFT code (64 atoms): 301 s on 16 vCPUs (Intel Xeon).", "r²SCAN+rVV10 single point of a slab in our DFT code (64 atoms): 360 s on 16 vCPUs (Intel Xeon).", "r²SCAN+rVV10 single point of a slab in our DFT code (160 atoms): 1,442 s on 60 vCPUs (Intel Xeon).", "a step, with no result as it stopped with an error, 2 runs: 456 to 528 s each on 16 vCPUs (Intel Xeon)."]}